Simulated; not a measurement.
{"formula": "Ca3In2Sn4", "space_group": "C2/m", "property": "Mössbauer parameters", "of": {"nucleus": "119Sn"}, "method": {"name": "r²SCAN", "program": "dft", "known_error": "In our tests its isomer shifts missed 27 measured ones by 0.12 mm/s on average, and its splittings were typically a quarter off, and too large for tin(II)."}, "notes": ["The parameters are for atoms at rest. Velocities are for the γ ray of 23.87 keV. The splitting has the sign of eQVzz, for the excited level's tabulated quadrupole moment Q of −132 mb (Stone, IAEA, INDC(NDS)-0833, 2021). A site's number counts its element's sites in the structure's order.", "The isomer shift is against CaSnO₃ or SnO₂, from the density at the nucleus by a straight line that is fitted to the measured shifts of 27 sites. How well it ranks similar crystals hasn't been tested.", "Spin–orbit coupling is left out, which can move the gradients at and beside In and Sn. In our tests it moved some heavy elements' by next to nothing, and Bi's in Bi₂Se₃ by over half."], "values": {"sites": {"Sn1": {"isomer_shift_mm_per_s": 2.11, "quadrupole_splitting_mm_per_s": -0.68, "Vzz_1e21_V_per_m2": 8.08, "asymmetry": 0.26, "Vzz_axis": "at 57° to its shortest bond (to In)"}, "Sn2": {"isomer_shift_mm_per_s": 2.09, "quadrupole_splitting_mm_per_s": 1.04, "Vzz_1e21_V_per_m2": -12.6, "asymmetry": 0.14, "Vzz_axis": "at 80° to its shortest bond (to Sn)"}}, "mean_isomer_shift_mm_per_s": 2.1}, "structure": {"cell": {"a": 13.016, "b": 4.501, "c": 9.708, "beta": 112.66}, "sites": [["Ca", "2a", 0, 0, 0], ["Ca", "4i", 0.3807, 0, 0.3125], ["In", "4i", 0.2987, 0, 0.6555], ["Sn", "4i", 0.0776, 0, 0.3859], ["Sn", "4i", 0.3046, 0, 0.9602]], "relaxed_in": "r²SCAN", "starting_structure": "a guess, made by putting other elements into a structure that a learned potential had relaxed, and scaling its cell"}, "ground_state": {"method": "r²SCAN", "program": "dft", "energy_above_hull_meV_per_atom": 70, "magnetic_order": "none"}, "notes_on_the_results": {"notes": ["By Löwdin's projections, Sn1's valence shell holds 1.41 s and 3.02 p electrons, of which the p orbital along the axis of Vzz holds 0.96 electrons, and the two across it 1.03 each on average; Sn2's valence shell holds 1.41 s and 2.97 p electrons, of which the p orbital along the axis of Vzz holds 1.16 electrons, and the two across it 0.90 each on average. These counts move charge from anions to cations, so they compare only between sites with like neighbours, and to about 0.03 electron. In our tests such counts followed large changes of a gradient, but not always those of about 10%. In a few test crystals an s electron was worth about +3.6 mm/s of shift, and a p electron −0.4."]}, "run_times": {"this_property": ["r²SCAN single point with electric field gradients, 2 runs (9 atoms): 19 s (735 k-points) and 38 s (1,617 k-points) on 16 vCPUs (AMD EPYC).", "r²SCAN single point (9 atoms, 400 k-points): 19 s on 16 vCPUs (AMD EPYC).", "Together these used 20 vCPU-minutes."]}}